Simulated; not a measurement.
{"formula": "CaNi2O3(O2)", "space_group": "Pmmn", "property": "magnetic ground state among collinear orders", "method": {"name": "r²SCAN", "program": "dft", "known_error": "On insulators without a U in our tests, it told rightly whether a magnet has a net moment or is an antiferromagnet in 124 of 135, missed measured ordered moments by 0.4 μB on average, and gave an order to 9 of 22 that really have none. Its competing phases and elements may have used any of our builds. Put on one zero, their energies agreed within 0.13 meV per atom in nine of ten, but about one magnetic run in fifty ended in another state."}, "notes": ["The moments are spins alone, and a site's is that within a sphere whose radius is about 0.4 of its atom's shortest bond.", "A label such as O3 counts that element's sites, in the structure's order."], "caution": "Some of these results are doubtful; see the notes after them.", "structure": {"origin_choice": 2, "cell": {"a": 3.617, "b": 10.395, "c": 5.427}, "sites": [["Ca", "2a", 0.25, 0.25, 0.0591], ["Ni", "4e", 0.25, 0.6001, 0.5156], ["O", "2b", 0.25, 0.75, 0.6818], ["O", "4e", 0.25, 0.0687, 0.3982], ["O", "4e", 0.25, 0.6793, 0.191]], "relaxed_in": "r²SCAN", "starting_structure": "a calculated one from the Alexandria database"}, "values": {"magnetic_order": "antiferromagnetic", "kind_of_order_is_decided_in_this_method": true, "net_moment_μB_per_formula_unit": 0.0, "site_moments_μB": {"Ni": [0.81, -0.81], "O3": [0.1, -0.1]}, "list_of_orders": [{"order": "the ground state's order (spins opposed in half of the Ni–Ni pairs at 2.77 Å, all at 3.12 Å, all at 3.63 Å, none at 5.41 Å and none at 7.27 Å)", "energy_meV_per_magnetic_atom": -22}, {"order": "spins opposed in half of the Ni–Ni pairs at 2.77 Å, all at 3.12 Å, all at 3.63 Å, all at 5.41 Å and none at 7.27 Å", "energy_meV_per_magnetic_atom": -22}, {"order": "spins opposed in half of the Ni–Ni pairs at 2.77 Å, all at 3.12 Å, all at 3.63 Å, all at 5.41 Å and 1/3 at 7.27 Å", "energy_meV_per_magnetic_atom": -22}, {"order": "spins opposed in half of the Ni–Ni pairs at 2.77 Å, all at 3.12 Å, all at 3.63 Å, none at 5.41 Å and 1/3 at 7.27 Å", "energy_meV_per_magnetic_atom": -21}, {"order": "parallel spins", "energy_meV_per_magnetic_atom": 0}]}, "ground_state": {"method": "r²SCAN", "program": "dft", "energy_above_hull_meV_per_atom": 161}, "notes_on_the_results": {"notes": ["By their coarse meshes of k-points, the list's energies can be several meV off.", "Spins are opposed in half of the Ni–Ni pairs at 2.76 Å and in all at 3.12 Å. The spins form (110) layers 1.0 to 2.4 Å apart, two up and two down. The pairs that O bridges at over 140° are Ni–O–Ni at 3.62 Å (145°), all opposed.", "This is the lowest state found from 24 collinear starts. The list's distances and energies, per Ni, are from rougher runs with fewer k-points, on the structure relaxed from parallel spins. With the two compared states relaxed and with the full k-points, this state lies 24 meV per Ni below parallel spins. The list leaves out further states, from −12.7 up. In the list, the state at 0 is a metal.", "Without a U, the gap in r²SCAN of a compound with moments on an open d shell can be several times too narrow."]}}